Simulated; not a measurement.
{"formula": "ScS", "space_group": "P6_3/mmc", "property": "optical response and colour of a metal", "method": {"name": "r²SCAN", "program": "dft", "known_error": "In our tests on 21 metals, its reflectance near 633 nm missed the measured one by 4 percentage points in the median, but by 19 to 28 in copper, TiN and AuAl₂, and in an earlier test by 38 in VN."}, "notes": ["The spectrum is that of independent particles, without local fields or spin–orbit coupling. The free electrons' damping isn't calculated, but taken as 0.1 eV. The transitions between bands are smeared by 0.1 eV, and their lifetimes, which would smooth peaks and dips, are left out.", "A reflectance is a flat surface's at normal incidence, and the colour is that of its mirror reflection in daylight. They and ε are means over polarisations. The film is free-standing and has that mean ε, and the sunlight is AM1.5G. The sphere is far smaller than the wavelength, and a value for a range is a mean over photon energy. The dip is the lowest clear local minimum from 390 to 750 nm, and its place is only rough.", "The lowest plasmon is taken as the first energy at which ε₁ rises through zero with an ε₂ under 2, or under 5 if that zero is sharp. The strongest peak of energy loss can lie far higher."], "caution": "The crystal's structure or ground state is in some doubt; see the notes after the results.", "values": {"unscreened_plasma_energy_of_free_electrons_eV": 3.95, "least_unscreened_plasma_energy_over_polarisations_eV": 3.49, "polarisation_of_plasmon_and_onset": "along c", "lowest_plasmon_eV": 2.89, "interband_onset_eV": null, "width_of_clear_window_above_plasmon_eV": 0.0, "reflectance_percent": {"450 nm": 21, "550 nm": 43, "633 nm": 56, "650 nm": 58}, "permittivity_at_633_nm": {"ε1": -4.7, "ε2": 6.7}, "dip_in_reflectance": {"wavelength_nm": 400, "reflectance_percent": 8}, "interband_ε2": {"0.5 eV": 21, "0.75 eV": 26, "1 eV": 22, "1.25 eV": 16, "1.5 eV": 13, "2 eV": 6.1, "3 eV": 1.6, "5 eV": 5.2}, "plasmonic_quality_−ε1/ε2_at_633_nm": 0.7, "colour_CIELAB": {"L*": 73, "a*": 2, "b*": 32, "C*": 32}, "sunlight_absorbed_by_an_opaque_piece_percent": 48, "daylight_through_a_10_nm_film_percent": 61, "width_of_hyperbolic_range_eV": 0.0, "absorption_of_a_small_sphere_in_water_um2_per_um3": {"400 to 700 nm": 36, "700 to 1350 nm": 9.3}, "mean_interband_ε2_from_800_to_2500_nm": 20}, "structure": {"cell": {"a": 3.623, "c": 6.347}, "sites": [["Sc", "2a", 0, 0, 0], ["S", "2c", "1/3", "2/3", 0.25]], "relaxed_in": "r²SCAN", "starting_structure": "a calculated one from the Alexandria database"}, "ground_state": {"method": "r²SCAN", "program": "dft", "energy_above_hull_meV_per_atom": 60, "magnetic_order": "none"}, "notes_on_the_results": {"notes": ["The free electrons' plasma energy is 3.95 eV (3.5 across c and 4.7 along c). The plasmon is given for light polarised along c, where the crystal conducts best. With the transitions between bands, the lowest plasmon lies at 2.89 eV, where that polarisation's ε₁ rises through zero and ε₂, with the free electrons' part, is 2.0. With such a loss a zero counts only if its width is under a fifth of its energy, and this one's width is 0.49 eV. By axis, the lowest plasmons are: none under 8 eV (a zero at 2.57 eV is too damped) across c and 2.89 eV along c.", "Up to 8 eV, the mean ε₂ of the transitions between bands has a local peak of 26 at 0.8 eV. For light polarised along c, the ε₂ of the transitions between bands is already over 1 at 0.3 eV, the lowest energy that is looked at, so no onset is given. It is over 1 at the plasmon, so no clear window, in which it would stay under 1, opens there.", "At 633 nm, depending on the polarisation, it reflects 58% across c and 54% along c, a contrast of 4 points.", "Between 0.5 and 5 eV, a small sphere of it in water absorbs with its most prominent peak at 2.22 eV, where its cross-section for each volume is 49 μm² per μm³ and ε is −2.1 + 3.7i for the polarisation that absorbs most. The sphere's plasmon needs ε₁ near −3.5 and a small ε₂.", "From 6.98 eV to 8 eV, the highest that is looked at, ε₁ is negative for one polarisation and positive for another, and that is the widest of several such stretches. But to count as hyperbolic it has to be larger in size than ε₂ in both, and no such range is 0.05 eV wide. Within that stretch it comes nearest at 7.50 eV, where ε is 1.3 + 7.9i across c and −1.2 + 7.2i along c.", "The remaining notes are on the crystal's structure and ground state.", "The crystal lies 60 meV per atom above another structure of this formula, one built by analogy with a form of ScTe, in space group P6_3/mmc too but with its atoms arranged differently.", "Another structure of this formula, one from the Materials Project in space group Fm-3m, lies 45 meV per atom below the crystal."]}, "run_times": {"this_property": ["r²SCAN single point with independent-particle optics (4 atoms, 1,008 k-points, 50 bands, k·p interpolation between the k-points): 21 s on 4 vCPUs (AMD EPYC)."]}}